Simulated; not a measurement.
{"material": "amorphous As₄₀Ge₂₀Se₄₀", "nominal_atomic_percent": {"As": 40.0, "Ge": 20.0, "Se": 40.0}, "how_its_cells_were_made": "A learned potential (a NEP) cooled 6 melts of about 100 atoms (starting temperature 1200 K) at 0.7 K/ps, under 0.3 GPa, and another, PET-MAD, annealed them. VASP, in r²SCAN+rVV10 without spin, then relaxed each glass's atoms and volume at 0 K. The melts were cooled under a load, which was chosen to bring six trial glasses near their measured densities. So fast a quench leaves more disorder than a real glass has, and the composition may really crystallise or unmix.", "cell": "Number 5 of 6. One cell's values scatter about the glass's.", "atoms_in_the_cell": {"As": 40, "Ge": 20, "Se": 40}, "structure": {"method": "A learned potential's quench, last relaxed in r²SCAN+rVV10 by our DFT code.", "cubic_cell_side_angstrom": 14.06, "positions_angstrom": {"As": [[10.65, 10.49, 9.4], [13.37, 3.02, 4.38], [3.28, 3.68, 4.31], [2.97, 3.23, 11.89], [13.58, 13.58, 5.17], [4.12, 0.02, 11.31], [7.69, 7.41, 10.63], [8.21, 7.89, 8.27], [13.41, 1.27, 6.97], [0.21, 3.49, 2.08], [7.8, 9.41, 1.55], [13.06, 1.82, 13.05], [1.76, 1.81, 6.62], [4.61, 10.24, 3.82], [13.91, 1.21, 1.25], [4.97, 9.58, 12.29], [2.17, 8.26, 1.38], [7.57, 10.29, 8.08], [10.94, 5.03, 4.33], [2.47, 10.76, 5.08], [13.15, 10.65, 9.66], [2.64, 0.54, 8.57], [4.53, 13.83, 7.12], [4.1, 9.18, 9.39], [9.81, 9.39, 11.47], [7.33, 7.08, 4.33], [5.28, 2.24, 11.47], [4.28, 8.11, 2.65], [5.35, 9.46, 7.24], [11.36, 13.12, 4.09], [1.5, 2.06, 3.68], [2.29, 1.18, 0.58], [4.42, 4.05, 2.21], [1.97, 0.99, 12.2], [2.54, 3.63, 0.34], [10.58, 8.74, 6.0], [9.37, 6.55, 5.68], [10.65, 8.23, 8.41], [14.0, 5.14, 5.53], [8.6, 10.29, 5.79]], "Ge": [[9.67, 2.33, 12.23], [9.64, 12.58, 5.87], [5.58, 8.72, 0.59], [3.86, 11.45, 7.03], [8.02, 0.61, 7.58], [9.29, 5.49, 10.72], [2.3, 7.28, 9.23], [13.35, 10.24, 2.09], [10.52, 7.82, 2.17], [3.52, 7.09, 5.64], [11.6, 10.04, 12.99], [6.98, 0.27, 13.55], [12.84, 5.53, 9.46], [9.8, 3.78, 9.01], [0.34, 13.52, 8.34], [1.2, 4.07, 7.42], [7.36, 3.9, 3.91], [4.5, 7.17, 11.95], [2.48, 10.62, 0.78], [8.61, 11.39, 0.26]], "Se": [[2.8, 10.62, 12.49], [11.9, 10.77, 3.91], [7.66, 5.69, 2.39], [4.25, 11.72, 1.98], [11.06, 2.24, 10.29], [5.56, 6.39, 13.9], [7.73, 13.98, 5.31], [11.53, 6.09, 11.39], [2.7, 11.09, 9.1], [1.84, 8.79, 6.33], [10.93, 2.22, 0.14], [5.65, 6.23, 10.06], [8.07, 10.97, 12.01], [0.7, 8.7, 3.23], [13.81, 11.78, 6.8], [11.48, 4.78, 7.62], [1.87, 5.68, 4.17], [8.28, 4.26, 12.45], [13.43, 12.92, 10.42], [11.41, 5.56, 2.07], [12.48, 8.51, 0.59], [13.99, 7.48, 8.62], [5.84, 2.29, 13.81], [5.88, 2.26, 3.06], [13.57, 9.67, 11.79], [8.99, 7.86, 0.2], [6.28, 5.27, 5.58], [9.51, 3.06, 4.41], [3.18, 5.51, 7.71], [10.14, 13.67, 7.97], [5.24, 12.82, 13.03], [7.81, 2.97, 8.02], [0.03, 3.92, 12.86], [2.22, 6.61, 11.53], [8.48, 0.35, 11.72], [6.22, 13.67, 8.84], [10.96, 11.94, 0.19], [0.43, 3.83, 9.7], [7.92, 13.36, 1.44], [0.49, 11.93, 0.99]]}}, "density": {"method": "The volume that VASP's r²SCAN+rVV10 gave after the learned potential's quench.", "known_error": "It was about 4% under the measured density in 32 chalcogenide glasses and films.", "g_per_cm3": 4.55}, "thermal_conductivity": {"method": "Calculated by the harmonic theory of Allen and Feldman, in r²SCAN+rVV10 without spin, by our plane-wave PAW DFT code. That relaxed the cell's atoms again at its volume, to 0.003 eV/Å, and found its force constants by perturbation theory, at 300 eV and Γ. They were interpolated to 4×4×4 wavevectors, with the long-ranged forces of the Born charges. A mode's diffusivity sums its couplings to the others by the heat flux, and we gave that sum's delta function a Gaussian's standard deviation of 0.44 meV, which is four spacings of the lower half of the modes. The modes have Bose–Einstein statistics, and the structure is frozen at every temperature. Anharmonicity, the long free paths of sound waves, any electrons' heat and a film's interfaces are left out.", "known_error": "It usually reads low, and it failed its check on changes. For about 35 chalcogenide glasses and films at room temperature, it gave a median of about 0.75 of the measured value, and 0.6 to 1.15 for eight in ten. Most bulk selenides read about 0.7, as did Ge₂Sb₂Te₅, the best-measured film, while one laboratory's films and two Te-rich glasses mostly read high. It followed the changes among bulk Ge–Ga–Se glasses, but among like tellurides it did worse than assuming none. Other temperatures are unchecked, and many such glasses soften or crystallise below 600 K.", "at_300_k_w_per_m_k": 0.168, "along_x_y_and_z_at_300_k_w_per_m_k": [0.204, 0.143, 0.156], "by_temperature_w_per_m_k": {"100 K": 0.15, "150 K": 0.16, "200 K": 0.164, "250 K": 0.166, "300 K": 0.168, "400 K": 0.169, "500 K": 0.17, "600 K": 0.17}}, "dielectric_response": {"method": "Perturbation theory in r²SCAN+rVV10 by our DFT code, on one shifted k-point, with the ions' part from the harmonic modes at Γ. One soft mode can dominate that part in a cell.", "known_error": "These weren't checked against measurements, and defect levels in a quenched cell's gap can inflate them. In 99 chalcogenide cells the electronic constant was a median 6% above that of a method in VASP, and the static one 9%. In this cell, the program warned that the k-points may be too few for this response.", "electronic_dielectric_constant": 10.3, "static_dielectric_constant": 16.5, "mean_born_charges_e": {"As": 0.3, "Ge": 2.24, "Se": -1.42}}, "run_times": ["r²SCAN+rVV10 relaxation, perturbation theory with a field and Allen–Feldman sums in our DFT code (100 atoms): 980 s on 16 vCPUs (AMD EPYC)."]}